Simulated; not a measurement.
{"formula": "Mn2Au3", "space_group": "I4/mmm", "property": "magnetic moments under pressure", "method": {"name": "r²SCAN, from cells of slightly less and more volume with the shape and atoms relaxed, at 0 K", "program": "dft", "known_error": "In our tests of r²SCAN on three strongly magnetic metals, the net moment's fall with pressure was within 12% of the measured one in two of them, but three times too small in YFe₂, and in 29 crystals whose d ln m/d ln V was 1 or more, another meta-GGA found no magnetic order in half, and typically differed by a factor of two in the rest."}, "notes": ["r²SCAN can give V, Cr or Mn moments that are too large, or that the real metal lacks, and may then make it far too soft. In one test, on ten metals in which a third or more of the atoms were of those elements and had at least 1 μB, three bulk moduli were 24 to 43% below the measured ones, and the rest within 18%.", "The values leave out spin–orbit coupling.", "The remaining notes are on the crystal's structure and ground state.", "r²SCAN can give a metal moments that are too large, or that the real one lacks, and can choose the wrong order.", "r²SCAN's large moments on Mn made several metals' volumes over 5% too large in our tests."], "values": {"log_moment_slope_with_log_volume": 0.33, "hydrostatic_bulk_modulus_GPa": 125}, "structure": {"cell": {"a": 3.389, "c": 14.509}, "sites": [["Mn", "4e", 0, 0, 0.3982], ["Au", "2a", 0, 0, 0], ["Au", "4e", 0, 0, 0.1956]], "relaxed_in": "r²SCAN", "starting_structure": "a calculated one from the Alexandria database"}, "ground_state": {"method": "r²SCAN", "program": "dft", "energy_above_hull_meV_per_atom": 0, "magnetic_order": "antiferromagnetic"}, "notes_on_the_results": {"notes": ["With 2% less and more volume (steps of 0.02 in ln V), and the shape and atoms relaxed, in the same magnetic order, the pressure changes by +2.64 and −2.37 GPa, which is a bulk modulus of 125 GPa. Each 1% of volume changes a by 0.38% and c by 0.23%.", "The integral of the spin density's size, which is 1.85 μB per atom, changes by −0.68% when squeezed and by +0.65% when stretched, so d ln m/d ln V is 0.33."]}, "run_times": {"this_property": ["r²SCAN relaxation in a fixed cell, 5 runs (5 atoms, 1,125 k-points, spin-polarised): from 8 s (1 step) to 17 s (3 steps) on 16 vCPUs (AMD EPYC), summing to 62 s."]}}